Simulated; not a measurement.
{"formula": "Sc9HfAl2", "space_group": "P4/mmm", "property": "magnetic moments under pressure", "method": {"name": "r²SCAN, from cells of slightly less and more volume with the shape and atoms relaxed, at 0 K", "program": "dft", "known_error": "In our tests of r²SCAN on three strongly magnetic metals, the net moment's fall with pressure was within 12% of the measured one in two of them, but three times too small in YFe₂, and in 29 crystals whose d ln m/d ln V was 1 or more, another meta-GGA found no magnetic order in half, and typically differed by a factor of two in the rest."}, "notes": ["The values leave out spin–orbit coupling.", "The remaining notes are on the crystal's structure and ground state.", "r²SCAN can give a metal moments that are too large, or that the real one lacks, and can choose the wrong order."], "values": {"log_moment_slope_with_log_volume": 2.6, "hydrostatic_bulk_modulus_GPa": 64.6}, "structure": {"cell": {"a": 4.472, "c": 13.549}, "sites": [["Sc", "1a", 0, 0, 0], ["Sc", "2e", 0, 0.5, 0.5], ["Sc", "2g", 0, 0, 0.3395], ["Sc", "4i", 0, 0.5, 0.1708], ["Hf", "1c", 0.5, 0.5, 0], ["Al", "2h", 0.5, 0.5, 0.3367]], "relaxed_in": "r²SCAN", "starting_structure": "a calculated one from the Alexandria database"}, "ground_state": {"method": "r²SCAN", "program": "dft", "energy_above_hull_meV_per_atom": 68, "magnetic_order": "antiferromagnetic"}, "notes_on_the_results": {"notes": ["With 2% less and more volume (steps of 0.02 in ln V), and the shape and atoms relaxed, in the same magnetic order, the pressure changes by +1.33 and −1.26 GPa, which is a bulk modulus of 64.6 GPa. Each 1% of volume changes a by 0.35% and c by 0.31%.", "The integral of the spin density's size, which is 0.33 μB per atom, changes by −5.89% when squeezed and by +4.52% when stretched, so d ln m/d ln V is 2.60."]}, "run_times": {"this_property": ["r²SCAN relaxation in a fixed cell, 7 runs (24 atoms, 162 k-points, spin-polarised): from 48 s (1 step) to 3.4 min (4 steps) on 16 vCPUs, summing to 15 min."]}}